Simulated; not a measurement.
{"formula": "SnGe2Se6", "space_group": "C2/c", "property": "band gap", "method": {"name": "HSE06, without phonons or spin–orbit coupling, but for the values that name the coupling", "program": "dft", "known_error": "In our tests on 150 semiconductors to which it gave 1 to 4 eV, HSE06 missed the measured gap by 0.3 eV on average, and was up to about 1 eV too narrow in ionic ones."}, "notes": ["The change that spin–orbit coupling makes to the gap is from HSE06 made self-consistent with it.", "In our tests on 16 gaps under 4 eV, HSE06 with the coupling was 0.2 eV narrower than measured on average, and it can be 1 eV narrower in an ionic crystal."], "structure": {"cell": {"a": 13.414, "b": 13.425, "c": 6.184, "beta": 114.93}, "sites": [["Sn", "4e", 0, 0.1939, 0.25], ["Ge", "8f", 0.2062, 0.4188, 0.327], ["Se", "8f", 0.1072, 0.0795, 0.608], ["Se", "8f", 0.1263, 0.2763, 0.0908], ["Se", "8f", 0.1415, 0.4266, 0.6256]], "relaxed_in": "r²SCAN+rVV10", "starting_structure": "a calculated one from the Alexandria database"}, "values": {"band_gap_eV": 2.01, "gap_type": "direct", "valence_top_at": "Γ", "conduction_bottom_at": "Γ", "least_direct_gap_eV": 2.01, "band_gap_with_spin_orbit_eV": 1.92, "least_direct_gap_with_spin_orbit_eV": 1.92}, "ground_state": {"method": "r²SCAN+rVV10", "program": "dft", "energy_above_hull_meV_per_atom": 59, "band_gap_eV": 1.51, "band_gap_with_spin_orbit_eV": 1.43, "magnetic_order": "none"}, "run_times": {"this_property": ["HSE06 single point with band energies (18 atoms, 24 k-points, bands at 9 k-points): 37 s on 32 vCPUs (AMD EPYC).", "HSE06 single point (18 atoms, 12 k-points): 17 s on 16 vCPUs (AMD EPYC).", "HSE06+SOC single point (18 atoms, 12 k-points): 74 s on 32 vCPUs (AMD EPYC).", "Together these used 64 vCPU-minutes."]}}